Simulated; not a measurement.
{"formula": "FeRuRh6", "space_group": "P4/mmm", "property": "magnetic ground state among collinear orders", "method": {"name": "r²SCAN", "program": "dft", "known_error": "On metals of V to Ni other than oxides and halides in our tests, it told rightly whether a magnet has a net moment or is an antiferromagnet in 82 of 96, made strong magnets' net moments 14% too large on average, and gave moments to 13 of 22 that have no magnetic order. Its competing phases and elements may have used any of our builds. Put on one zero, their energies agreed within 0.13 meV per atom in nine of ten, but about one magnetic run in fifty ended in another state."}, "notes": ["The moments are spins alone, and a site's is that within a sphere whose radius is about 0.4 of its atom's shortest bond.", "r²SCAN puts the magnetic metals Cr, Fe and Co too low in energy beside many of their compounds, so one that has been made can seem unstable, most of all where that element is among its competing phases.", "Plain r²SCAN's moments in the antiferromagnetic metals that we tested were about right where the measured ones are large, but 1 to 2 μB too high where those are about 2 μB or less. Plain r²SCAN also gives moments, small or large, to many metals that have no magnetic order."], "caution": "Some of these results are doubtful; see the notes after them.", "values": {"magnetic_order": "antiferromagnetic", "kind_of_order_is_decided_in_this_method": true, "net_moment_μB_per_formula_unit": 0.0, "site_moments_μB": {"Fe": [3.38, -3.38]}, "list_of_orders": [{"order": "the ground state's order (spins opposed in all of the Fe–Fe pairs at 3.78 Å and all at 5.36 Å)", "energy_meV_per_magnetic_atom": -47}, {"order": "spins opposed in none of the Fe–Fe pairs at 3.78 Å and all at 5.36 Å", "energy_meV_per_magnetic_atom": -33}, {"order": "parallel spins on Fe with Ru opposed", "energy_meV_per_magnetic_atom": 0}, {"order": "spins opposed in none of the Fe–Fe pairs at 3.78 Å and half at 5.36 Å", "energy_meV_per_magnetic_atom": 11.9}]}, "structure": {"cell": {"a": 5.353, "c": 3.786}, "sites": [["Fe", "1a", 0, 0, 0], ["Ru", "1c", 0.5, 0.5, 0], ["Rh", "2f", 0, 0.5, 0], ["Rh", "4k", 0.251, 0.251, 0.5]], "relaxed_in": "r²SCAN", "starting_structure": "a calculated one from the Alexandria database"}, "ground_state": {"method": "r²SCAN", "program": "dft", "energy_above_hull_meV_per_atom": 20}, "notes_on_the_results": {"notes": ["By their coarse meshes of k-points, the list's energies can be several meV off.", "Spins are opposed in all of the Fe–Fe pairs at 3.79 Å and in all at 5.35 Å. The spins form alternating (111) layers, 2.7 Å apart.", "This is the lowest state found from eight collinear starts. The list's distances and energies, per Fe, are from rougher runs with fewer k-points, on the structure relaxed from parallel spins. With the two compared states relaxed and with the full k-points, this state lies 37 meV per Fe below the state whose large Fe spins are parallel. The list leaves out further states, from +29 up.", "By our own fit to the orders' energies, the couplings compete. So a non-collinear order, which this search leaves out, may be lower."]}}